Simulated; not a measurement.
{"series": "Core levels of the products of the adsorption of SiH2Cl2 on the bare (100) faces of cubic nitrides and carbides", "what_changes": "the compound", "about": "These values are gathered from the members' own records, and the series may have further members that aren't given here. A pair of members is compared in the methods that have both. The methods disagree on it if two put it in opposite orders, each by more than any stated margin, and it's otherwise too close to tell if one is within that margin. Signs are counted likewise. A percentage is null where the mean size is within the margin. Agreement between methods doesn't show that they're right.", "quantities": [{"quantity": "Si 2p3/2 binding energy from the Fermi level, in eV", "methods_and_checks": ["Plane-wave PAW DFT in VASP 6.6.1, as the difference of total energies with and without a core hole, corrected on a surface for the hole's periodic images. Each functional takes the same structure, which r²SCAN+rVV10 in our DFT code relaxed, mostly from a learned potential's proposal. Each element's binding energies are tied to one measured line, so the functionals' agreement on their size shows little, and it's their changes between members that test them. The runs have a frozen core, and on our test molecules r²SCAN's 2p shifts of Al, Si, P and S were on average 6 to 7% larger than all-electron PySCF's, by up to 0.6 eV, and some metals' were off by as large a share or more. A small shift whose initial- and final-state parts nearly cancel can be off by a larger one. A member with unlike atoms of an element gives the sort that its note names. Unless the quantity names an element, that atom can be of another element from one member to the next, as the one that binds comes first. Outside metals each face has its own zero, its vacuum level, so a change of binding energy between faces includes that of their potentials, and spectra wouldn't show it as it stands. Members can differ in their site and coverage, and their own records have the known errors."], "members": [{"member": "bare TiN(100)", "note": "2p3/2 of Si in ClH2Si, bonded to 2 H and Cl, and to Ti of the surface; its sort is unchecked against measurements", "r²SCAN": 100.2, "RPBE": 100.17, "PBEsol": 100.16}, {"member": "bare cubic TaN(100), distorted", "note": "2p3/2 of Si in ClH2Si, bonded to 2 H and Cl, and to Ta of the surface; its own record has a doubt; its sort is unchecked against measurements. Here the slab is probably too thin or too distorted, so Ta's lines may be off by 0.8 eV, which can be most of a shift, and others are less sure.", "r²SCAN": 100.53, "RPBE": 100.5, "PBEsol": 100.48}], "agreement": {"margin": 0.1, "all methods": {"on_each_member's_sign": {"agree": 2, "disagree": 0}, "on_each_pair's_order": {"agree": 1, "disagree": 0}}, "RPBE against r²SCAN": {"on_each_member's_sign": {"agree": 2, "disagree": 0}, "on_each_pair's_order": {"agree": 1, "disagree": 0}, "mean_difference": -0.03, "mean_absolute_difference_as_percent_of_the_mean_size": 0.0, "mean_absolute_difference_in_changes_between_members_as_percent_of_their_mean_size": 0.0}, "PBEsol against r²SCAN": {"on_each_member's_sign": {"agree": 2, "disagree": 0}, "on_each_pair's_order": {"agree": 1, "disagree": 0}, "mean_difference": -0.045, "mean_absolute_difference_as_percent_of_the_mean_size": 0.0, "mean_absolute_difference_in_changes_between_members_as_percent_of_their_mean_size": 3.0}}}, {"quantity": "shift from free SiH2Cl2's Si bonded to 2 H and 2 Cl, in eV", "methods_and_checks": ["Plane-wave PAW DFT in VASP 6.6.1, as the difference of total energies with and without a core hole, corrected on a surface for the hole's periodic images. Each functional takes the same structure, which r²SCAN+rVV10 in our DFT code relaxed, mostly from a learned potential's proposal. Each element's binding energies are tied to one measured line, so the functionals' agreement on their size shows little, and it's their changes between members that test them. The runs have a frozen core, and on our test molecules r²SCAN's 2p shifts of Al, Si, P and S were on average 6 to 7% larger than all-electron PySCF's, by up to 0.6 eV, and some metals' were off by as large a share or more. A small shift whose initial- and final-state parts nearly cancel can be off by a larger one. A member with unlike atoms of an element gives the sort that its note names. Unless the quantity names an element, that atom can be of another element from one member to the next, as the one that binds comes first. Outside metals each face has its own zero, its vacuum level, so a change of binding energy between faces includes that of their potentials, and spectra wouldn't show it as it stands. Members can differ in their site and coverage, and their own records have the known errors."], "members": [{"member": "bare TiN(100)", "note": "2p3/2 of Si in ClH2Si, bonded to 2 H and Cl, and to Ti of the surface; counted from free SiH2Cl2's Si bonded to 2 H and 2 Cl; its sort is unchecked against measurements", "r²SCAN": -5.94, "RPBE": -5.9, "PBEsol": -5.67}, {"member": "bare cubic TaN(100), distorted", "note": "2p3/2 of Si in ClH2Si, bonded to 2 H and Cl, and to Ta of the surface; counted from free SiH2Cl2's Si bonded to 2 H and 2 Cl; its own record has a doubt; its sort is unchecked against measurements. Here the slab is probably too thin or too distorted, so Ta's lines may be off by 0.8 eV, which can be most of a shift, and others are less sure.", "r²SCAN": -5.04, "RPBE": -5.01, "PBEsol": -4.76}], "agreement": {"margin": 0.1, "all methods": {"on_each_member's_sign": {"agree": 2, "disagree": 0}, "on_each_pair's_order": {"agree": 1, "disagree": 0}}, "RPBE against r²SCAN": {"on_each_member's_sign": {"agree": 2, "disagree": 0}, "on_each_pair's_order": {"agree": 1, "disagree": 0}, "mean_difference": 0.035, "mean_absolute_difference_as_percent_of_the_mean_size": 0.6, "mean_absolute_difference_in_changes_between_members_as_percent_of_their_mean_size": 1.1}, "PBEsol against r²SCAN": {"on_each_member's_sign": {"agree": 2, "disagree": 0}, "on_each_pair's_order": {"agree": 1, "disagree": 0}, "mean_difference": 0.275, "mean_absolute_difference_as_percent_of_the_mean_size": 5.0, "mean_absolute_difference_in_changes_between_members_as_percent_of_their_mean_size": 1.1}}}, {"quantity": "Cl 2p3/2 binding energy from the Fermi level, in eV", "methods_and_checks": ["Plane-wave PAW DFT in VASP 6.6.1, as the difference of total energies with and without a core hole, corrected on a surface for the hole's periodic images. Each functional takes the same structure, which r²SCAN+rVV10 in our DFT code relaxed, mostly from a learned potential's proposal. Each element's binding energies are tied to one measured line, so the functionals' agreement on their size shows little, and it's their changes between members that test them. The runs have a frozen core, and on our test molecules r²SCAN's 2p shifts of Al, Si, P and S were on average 6 to 7% larger than all-electron PySCF's, by up to 0.6 eV, and some metals' were off by as large a share or more. A small shift whose initial- and final-state parts nearly cancel can be off by a larger one. A member with unlike atoms of an element gives the sort that its note names. Unless the quantity names an element, that atom can be of another element from one member to the next, as the one that binds comes first. Outside metals each face has its own zero, its vacuum level, so a change of binding energy between faces includes that of their potentials, and spectra wouldn't show it as it stands. Members can differ in their site and coverage, and their own records have the known errors."], "members": [{"member": "bare TiN(100)", "note": "2p3/2 of Cl, bonded to Ti of the surface; its sort is unchecked against measurements", "r²SCAN": 198.01, "RPBE": 197.98, "PBEsol": 197.97}, {"member": "bare cubic TaN(100), distorted", "note": "2p3/2 of Cl, bonded to Ta of the surface; its own record has a doubt; its sort is unchecked against measurements. Here the slab is probably too thin or too distorted, so Ta's lines may be off by 0.8 eV, which can be most of a shift, and others are less sure.", "r²SCAN": 198.45, "RPBE": 198.46, "PBEsol": 198.42}], "agreement": {"margin": 0.1, "all methods": {"on_each_member's_sign": {"agree": 2, "disagree": 0}, "on_each_pair's_order": {"agree": 1, "disagree": 0}}, "RPBE against r²SCAN": {"on_each_member's_sign": {"agree": 2, "disagree": 0}, "on_each_pair's_order": {"agree": 1, "disagree": 0}, "mean_difference": -0.01, "mean_absolute_difference_as_percent_of_the_mean_size": 0.0, "mean_absolute_difference_in_changes_between_members_as_percent_of_their_mean_size": 9.1}, "PBEsol against r²SCAN": {"on_each_member's_sign": {"agree": 2, "disagree": 0}, "on_each_pair's_order": {"agree": 1, "disagree": 0}, "mean_difference": -0.035, "mean_absolute_difference_as_percent_of_the_mean_size": 0.0, "mean_absolute_difference_in_changes_between_members_as_percent_of_their_mean_size": 2.3}}}, {"quantity": "shift from free SiH2Cl2's Cl bonded to Si, in eV", "methods_and_checks": ["Plane-wave PAW DFT in VASP 6.6.1, as the difference of total energies with and without a core hole, corrected on a surface for the hole's periodic images. Each functional takes the same structure, which r²SCAN+rVV10 in our DFT code relaxed, mostly from a learned potential's proposal. Each element's binding energies are tied to one measured line, so the functionals' agreement on their size shows little, and it's their changes between members that test them. The runs have a frozen core, and on our test molecules r²SCAN's 2p shifts of Al, Si, P and S were on average 6 to 7% larger than all-electron PySCF's, by up to 0.6 eV, and some metals' were off by as large a share or more. A small shift whose initial- and final-state parts nearly cancel can be off by a larger one. A member with unlike atoms of an element gives the sort that its note names. Unless the quantity names an element, that atom can be of another element from one member to the next, as the one that binds comes first. Outside metals each face has its own zero, its vacuum level, so a change of binding energy between faces includes that of their potentials, and spectra wouldn't show it as it stands. Members can differ in their site and coverage, and their own records have the known errors."], "members": [{"member": "bare TiN(100)", "note": "2p3/2 of Cl, bonded to Ti of the surface; counted from free SiH2Cl2's Cl bonded to Si; its sort is unchecked against measurements", "r²SCAN": -5.73, "RPBE": -5.77, "PBEsol": -5.58}, {"member": "bare cubic TaN(100), distorted", "note": "2p3/2 of Cl, bonded to Ta of the surface; counted from free SiH2Cl2's Cl bonded to Si; its own record has a doubt; its sort is unchecked against measurements. Here the slab is probably too thin or too distorted, so Ta's lines may be off by 0.8 eV, which can be most of a shift, and others are less sure.", "r²SCAN": -4.72, "RPBE": -4.74, "PBEsol": -4.55}], "agreement": {"margin": 0.1, "all methods": {"on_each_member's_sign": {"agree": 2, "disagree": 0}, "on_each_pair's_order": {"agree": 1, "disagree": 0}}, "RPBE against r²SCAN": {"on_each_member's_sign": {"agree": 2, "disagree": 0}, "on_each_pair's_order": {"agree": 1, "disagree": 0}, "mean_difference": -0.03, "mean_absolute_difference_as_percent_of_the_mean_size": 0.6, "mean_absolute_difference_in_changes_between_members_as_percent_of_their_mean_size": 2.0}, "PBEsol against r²SCAN": {"on_each_member's_sign": {"agree": 2, "disagree": 0}, "on_each_pair's_order": {"agree": 1, "disagree": 0}, "mean_difference": 0.16, "mean_absolute_difference_as_percent_of_the_mean_size": 3.1, "mean_absolute_difference_in_changes_between_members_as_percent_of_their_mean_size": 2.0}}}, {"quantity": "shift from the substrate's own line, of a surface atom that the species has changed, in eV", "methods_and_checks": ["Plane-wave PAW DFT in VASP 6.6.1, as the difference of total energies with and without a core hole, corrected on a surface for the hole's periodic images. Each functional takes the same structure, which r²SCAN+rVV10 in our DFT code relaxed, mostly from a learned potential's proposal. Each element's binding energies are tied to one measured line, so the functionals' agreement on their size shows little, and it's their changes between members that test them. The runs have a frozen core, and on our test molecules r²SCAN's 2p shifts of Al, Si, P and S were on average 6 to 7% larger than all-electron PySCF's, by up to 0.6 eV, and some metals' were off by as large a share or more. A small shift whose initial- and final-state parts nearly cancel can be off by a larger one. A member with unlike atoms of an element gives the sort that its note names. Unless the quantity names an element, that atom can be of another element from one member to the next, as the one that binds comes first. Outside metals each face has its own zero, its vacuum level, so a change of binding energy between faces includes that of their potentials, and spectra wouldn't show it as it stands. Members can differ in their site and coverage, and their own records have the known errors."], "members": [{"member": "bare TiN(100)", "note": "2p3/2 of surface Ti bonded to 5 N, and to Cl of the species; its sort is unchecked against measurements", "r²SCAN": 0.24, "RPBE": 0.2, "PBEsol": 0.19}, {"member": "bare cubic TaN(100), distorted", "note": "4f7/2 of surface Ta bonded to 5 N, and to Cl of the species; its own record has a doubt; its sort is unchecked against measurements. Here the slab is probably too thin or too distorted, so Ta's lines may be off by 0.8 eV, which can be most of a shift, and others are less sure.", "r²SCAN": -0.07, "RPBE": -0.1, "PBEsol": -0.11}], "agreement": {"margin": 0.1, "all methods": {"on_each_member's_sign": {"agree": 1, "disagree": 0, "too_close_to_tell": 1}, "on_each_pair's_order": {"agree": 1, "disagree": 0}}, "RPBE against r²SCAN": {"on_each_member's_sign": {"agree": 1, "disagree": 0, "too_close_to_tell": 1}, "on_each_pair's_order": {"agree": 1, "disagree": 0}, "mean_difference": -0.035, "mean_absolute_difference_as_percent_of_the_mean_size": 22.6, "mean_absolute_difference_in_changes_between_members_as_percent_of_their_mean_size": 3.2}, "PBEsol against r²SCAN": {"on_each_member's_sign": {"agree": 1, "disagree": 0, "too_close_to_tell": 1}, "on_each_pair's_order": {"agree": 1, "disagree": 0}, "mean_difference": -0.045, "mean_absolute_difference_as_percent_of_the_mean_size": 29.0, "mean_absolute_difference_in_changes_between_members_as_percent_of_their_mean_size": 3.2}}}]}